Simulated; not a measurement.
{"formula": "La2PbSb", "space_group": "Cmcm", "property": "orbital make-up of the electronic states", "method": {"name": "r²SCAN+rVV10, with Löwdin's projections of the states", "program": "our DFT code", "known_error": "In our tests on 61 crystals, our DFT code and VASP agreed within 0.05 eV on a centre and 1 point on a share nine times in ten, but another choice of orbitals often changes a share by 10 to 60% of itself, and typically moves a centre by 0.1 eV, or by 0.3 for an early metal's d and 0.7 for a metal's p."}, "notes": ["Our DFT code projects the states on free atoms' orbitals, made orthogonal by Löwdin's method, and our own script averages over energy, so counts and shares are approximate.", "A shell's centre is the mean energy of the middle 80% of its filled states, over all its element's atoms, and its marks are the means around their 10% and 90% points. Its count includes its share of the bonds, so a formally empty shell has one too.", "Energies are from the Fermi level, and states are counted down to −12 eV, or −17 for La 5d, Pb 6s, Pb 6p, Sb 5s and Sb 5p. A shell may have gaps between its marks, so its centre is a mean and needn't be a level. Weight in a distant band can pull a mark far out, and the centre too.", "Densities of states are of both spins, and are converged to about 5%, except beside narrow peaks and in dips. Those at the Fermi level are averaged over about 0.1 eV, so beside a steep edge they take in its tail.", "The rest of the states lies in shells that aren't named, such as most elements' outer s, or in no orbital, as between the atoms. Most metals' empty p shells aren't projected on, so their neighbours' counts and shares take in part of that weight.", "The d shell of La is wide enough to take in part of the neighbours' states, so its weight in the filled states and at the Fermi level can be too high.", "The f shell of La is empty in the free atom, so its count is mixed in from other states, and its weight in the filled states and at the Fermi level depends much on the projection.", "These states are calculated without spin–orbit coupling, which would split Pb 6p and Sb 5p."], "values": {"filled_shells": {"La 5d": {"electrons_per_atom": 2.1, "centre_eV": null, "lower_mark_eV": null, "upper_mark_eV": -0.3}, "La 4f": {"electrons_per_atom": 0.1, "centre_eV": -1.49, "lower_mark_eV": -4.3, "upper_mark_eV": -0.4}, "Pb 6s": {"electrons_per_atom": 1.5, "centre_eV": -8.45, "lower_mark_eV": -9.6, "upper_mark_eV": -6.9}, "Pb 6p": {"electrons_per_atom": 2.7, "centre_eV": -1.75, "lower_mark_eV": -3.7, "upper_mark_eV": -0.6}, "Sb 5s": {"electrons_per_atom": 1.5, "centre_eV": -8.8, "lower_mark_eV": -9.1, "upper_mark_eV": -8.6}, "Sb 5p": {"electrons_per_atom": 3.7, "centre_eV": -2.01, "lower_mark_eV": -3.0, "upper_mark_eV": -1.3}}, "states_at_the_fermi_level_per_eV_per_atom": 0.52, "mean_states_per_eV_per_atom_in_ranges_from_the_fermi_level": {"−1.5 to 0 eV": 0.59, "−0.3 to 0 eV": 0.6, "0 to 0.3 eV": 0.37, "0 to 1.5 eV": 0.68}, "shares_at_the_fermi_level_percent": {"La 5d": 67, "Pb 6p": 23, "La 4f": 4, "Sb 5p": 3, "the rest": 3}, "states_at_the_fermi_level_per_eV_per_atom_of_its_element": {"La 5d": 0.7, "La 4f": 0.045, "Pb 6s": 0.005, "Pb 6p": 0.49, "Sb 5s": 0.001, "Sb 5p": 0.054}}, "structure": {"cell": {"a": 4.716, "b": 25.314, "c": 4.573}, "sites": [["La", "4c", 0, 0.0636, 0.25], ["La", "4c", 0, 0.3142, 0.25], ["Pb", "4c", 0, 0.4538, 0.25], ["Sb", "4c", 0, 0.1877, 0.25]], "relaxed_in": "r²SCAN+rVV10", "starting_structure": "a calculated one from the Alexandria database"}, "ground_state": {"method": "r²SCAN+rVV10", "program": "our DFT code", "energy_above_hull_meV_per_atom": 3, "magnetic_order": "none"}, "notes_on_the_results": {"notes": ["Part of La 5d lies far down, among the s bands, which pull its lower mark down to −6.8 eV, and can pull its centre too, which comes out at −1.93 eV, so neither is given as a value.", "Within 1.5 eV of the Fermi level the density of states, per eV and atom and averaged over about 0.1 eV, is highest (1.58) at the upper end of that range. Within 1.5 eV of the Fermi level it is lowest (0.17) at −0.70 eV."]}, "run_times": {"this_property": ["Our DFT code, r²SCAN+rVV10 single point with density of states (8 atoms, 8×8×8 k-mesh, 14×14×14 k-mesh for the density of states): 59 s on 16 vCPUs (Intel Xeon)."]}}